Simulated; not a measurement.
{"formula": "Sc4Fe3In16", "space_group": "P4/mmm", "property": "relaxed structure and formation energy", "method": {"name": "r²SCAN", "program": "dft", "known_error": "On magnetic metals in our tests, it missed measured formation enthalpies by 0.08 eV per atom and volumes by 2% on average. Its competing phases and elements may have used any of our builds. Put on one zero, their energies agreed within 0.13 meV per atom in nine of ten, but about one magnetic run in fifty ended in another state."}, "notes": ["A learned potential took the relaxation's first steps, and DFT finished it. No distortion of lower symmetry was looked for, except any that an order of spins or orbitals brings, so the crystal may be unstable against one.", "The hull is built from a list of measured and predicted phases of these elements, in the same method. Most of those were relaxed by a learned potential and then loosely by DFT, which in a few left the potential's cell as it was.", "In our tests the cohesive energies of 22 transition metals missed by 0.4 eV per atom on average, and a compound carries its elements' errors in proportion.", "The states at the Fermi level are averaged over about 0.1 eV.", "A label such as Fe1 counts that element's sites, in the structure's order.", "The formation energy is relative to hcp Sc (ferromagnetic in r²SCAN, unlike the real metal; the moments lower that metal by about 40 meV per Sc atom), ferromagnetic bcc Fe and tetragonal In.", "Our list of phases has no other structure of this formula, so none was compared.", "r²SCAN puts the magnetic metals Cr, Fe and Co too low in energy beside many of their compounds, so one that has been made can seem unstable, most of all where that element is among its competing phases. In our tests, the formation energies of CoSb, Co₂P, Zr₂Co, HfCo₂, FeGe, FeSi and Cr₃Si lay about 0.1 to 0.2 eV per atom above measured ones, but those of Pt's alloys with Cr or Fe (CrPt₃, FePt, FePt₃ and Fe₃Pt) lay about as far below.", "r²SCAN can give a metal moments that are too large, or that the real one lacks, and can choose the wrong order."], "caution": "Some of these results are doubtful; see the notes after them.", "values": {"formation_energy_eV_per_atom": -0.172, "energy_above_hull_meV_per_atom": 110, "cohesive_energy_eV_per_atom": 3.15, "band_gap_eV": 0.0, "states_at_fermi_level_per_eV_per_atom": 0.43, "unenhanced_sommerfeld_coefficient_mJ_per_K2_per_mol_of_atoms": 1.02, "density_g_per_cm3": 7.19, "volume_Å3_per_atom": 21.93, "magnetic_order": "antiferromagnetic", "kind_of_order_is_decided_in_this_method": true, "net_moment_μB_per_formula_unit": 0.0, "dimensions_of_bonding": 3, "is_polar": false, "nearest_neighbours_Å": {"Fe–In": 2.52, "In–In": 2.93, "Sc–In": 3.19}, "neighbours": {"Sc": "12 In (4 at 3.19, 2 at 3.24 and 6 at 3.25 Å)", "Fe1": "6 In (4 at 2.52 and 2 at 2.54 Å) [octahedron]", "Fe2": "8 In at 2.73 Å [cube]", "In1 and In3": "1 Fe at 2.52 to 2.54 Å, 4 In at 2.93 to 3.12 Å and 4 Sc at 3.25 Å", "In2": "8 In (4 at 3.12 and 4 at 3.15 Å) and 4 Sc at 3.24 Å [cuboctahedron]", "In4": "2 Fe at 2.73 Å, 7 In at 2.97 to 3.27 Å and 2 Sc at 3.19 Å"}, "shortest_distances_of_other_pairs_Å": {"Sc–Fe": 3.7}, "lowest_mixture_of_other_formulas": [{"formula": "ScIn4", "space_group": "Im-3m", "share_of_atoms": 0.87, "formation_energy_eV_per_atom": -0.324, "structure_is_from": "our own calculations"}, {"formula": "Fe", "share_of_atoms": 0.13}], "energy_above_that_mixture_meV_per_atom": 110}, "structure": {"cell": {"a": 6.488, "c": 11.986}, "sites": [["Sc", "4i", 0, 0.5, 0.1912], ["Fe", "1a", 0, 0, 0], ["Fe", "2e", 0, 0.5, 0.5], ["In", "2g", 0, 0, 0.2116], ["In", "2h", 0.5, 0.5, 0.1948], ["In", "4j", 0.2744, 0.2744, 0], ["In", "8r", 0.2518, 0.2518, 0.3759]], "relaxed_in": "r²SCAN", "before_relaxation": {"source": "a guess, made by putting other elements into a known structure and scaling its cell", "space_group": "P4/mmm", "cell": {"a": 6.393, "c": 11.826}, "sites": [["Sc", "4i", 0, 0.5, 0.194], ["Fe", "1a", 0, 0, 0], ["Fe", "2e", 0, 0.5, 0.5], ["In", "2g", 0, 0, 0.2149], ["In", "2h", 0.5, 0.5, 0.1975], ["In", "4j", 0.2797, 0.2797, 0], ["In", "8r", 0.2498, 0.2498, 0.3811]]}}, "notes_on_the_results": {"notes": ["In its magnetic order, a distortion shifts atoms by up to 0.01 Å, which is averaged out in the structure that is given."]}, "run_times": {"relaxation_and_ground_state": ["The learned potential PET-OMat, first guess at the structure, which DFT may not use (23 atoms): 7 s on 4 vCPUs (AMD EPYC).", "r²SCAN single point, 2 runs (23 atoms): 31 s (18 k-points, spin-polarised) and 34 s (100 k-points, light settings) on 4 vCPUs (Intel Xeon).", "r²SCAN single point, 16 runs (spin-polarised): from 9 s (23 atoms, 100 k-points, light settings) to 2.4 min (46 atoms, 54 k-points, light settings) on 16 vCPUs, summing to 13 min.", "r²SCAN relaxation, 3 runs (spin-polarised): from 39 s (23 atoms, 72 k-points, 5 steps) to 2.2 min (46 atoms, 36 k-points, 4 steps) on 16 vCPUs (Intel Xeon), summing to 3.8 min.", "r²SCAN single point with band energies (46 atoms, 128 k-points, bands at 42 k-points, spin-polarised): 7.5 min on 16 vCPUs (Intel Xeon).", "Together these used 6.4 vCPU-hours."]}}